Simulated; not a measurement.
{"formula": "MnB4", "space_group": "P2_1/c", "property": "relaxed structure and ground state", "method": {"name": "LDA", "program": "dft", "in_general": "The crystal is relaxed with density functional theory in a plane-wave PAW code, using LDA, the local density approximation, with spin. DFT starts from a learned potential's guess (PET-MAD or PET-OMat) where that lies near the starting structure, and from the starting structure too where the guess goes far. A few collinear magnetic orders are tried wherever a moment survives, and the relaxation keeps the starting symmetry unless such an order lowers it. All this is at 0 K, for perfectly ordered crystals, without zero-point energy, spin–orbit coupling, a Hubbard U or long-range dispersion forces.", "caveats": ["Its PAW files were made for PBE, and in tests two programs' LDA formation energies typically differed by 0.01 eV per atom, and by 0.02 in oxides."]}, "values": {"volume_Å3_per_atom": 6.91, "density_g_per_cm3": 4.72, "formation_energy_eV_per_atom": -0.334, "band_gap_eV": 0.0, "magnetic_order": "none"}, "structure": {"cell": {"a": 5.344, "b": 5.292, "c": 5.38, "beta": 114.64}, "sites": [["Mn", "4e", 0.2292, 0.0005, 0.2225], ["B", "4e", 0.1352, 0.6866, 0.3615], ["B", "4e", 0.171, 0.1295, 0.8234], ["B", "4e", 0.3371, 0.6296, 0.1572], ["B", "4e", 0.3714, 0.1812, 0.6237]], "relaxed_in": "LDA", "starting_structure": "a calculated one from the Materials Project", "before_relaxation": {"space_group": "P2_1/c", "cell": {"a": 5.422, "b": 5.327, "c": 5.455, "beta": 114.82}, "sites": [["Mn", "4e", 0.2287, 0.0006, 0.2223], ["B", "4e", 0.1352, 0.6871, 0.362], ["B", "4e", 0.1707, 0.1299, 0.8244], ["B", "4e", 0.3367, 0.6293, 0.1582], ["B", "4e", 0.3706, 0.1814, 0.6255]]}}, "notes_on_the_results": {"notes": ["Relaxed MnB₄: space group P2_1/c, 20 atoms in the primitive cell, 6.91 Å³ per atom, 4.72 g/cm³", "Neighbours: Mn has 12 B at 1.97 to 2.27 Å and 1 Mn at 2.62 Å. B1 has 4 B at 1.71 to 1.86 Å and 3 Mn (1 at 1.97, 1 at 2.05 and 1 at 2.06 Å). B2 has 5 B at 1.71 to 2.03 Å and 3 Mn (1 at 2.09, 1 at 2.15 and 1 at 2.16 Å). B3 has 5 B at 1.67 to 2.03 Å and 3 Mn (1 at 2.12, 1 at 2.24 and 1 at 2.27 Å). B4 has 4 B at 1.67 to 1.83 Å and 3 Mn (1 at 2.01, 1 at 2.17 and 1 at 2.19 Å).", "DFT ends in this structure both from the starting structure and from a learned potential's guess.", "Formation energy: −0.334 eV per atom, from α-Mn (space group I-43m) and α-rhombohedral B (space group R-3m).", "Magnetism: no moments. No lower state came from starting with parallel or opposed spins.", "Band gap (LDA): none, as the valence and conduction bands overlap, by at least 0.08 eV. The density of states at the Fermi level, averaged over about 0.1 eV, is 0.03 per eV per atom."]}, "run_times": {"this_calculation": ["LDA single point, 5 runs (20 atoms): from 8 s (252 k-points, light settings) to 12 s (72 k-points, spin-polarised) on 4 vCPUs (AMD EPYC), summing to 47 s.", "LDA single point, 17 runs: from 5 s (20 atoms, 192 k-points, spin-polarised, light settings) to 23 s (40 atoms, 120 k-points, spin-polarised, light settings) on 16 vCPUs, summing to 3.2 min.", "LDA relaxation, 2 runs (20 atoms): 5 s (5×5×5 k-mesh, 7 steps) and 12 s (288 k-points, 10 steps) on 16 vCPUs (AMD EPYC).", "LDA single point with band energies, 4 runs (20 atoms, 336 k-points): from 5 s (bands at 37 k-points) to 57 s (bands at 1,550 k-points) on 16 vCPUs, summing to 1.7 min.", "Together these used 85 vCPU-minutes."]}}